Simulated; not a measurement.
{"formula": "Y4Al3", "space_group": "P6/mmm", "property": "plasma frequency and Fermi velocity", "method": {"name": "r²SCAN", "program": "The DFT code and BoltzTraP2 26.3.1", "known_error": "In our tests on 28 metals, its plasma frequencies missed the measured ones by 13% in the median and were mostly too high, most of all in the magnets Fe and FeSn, at 1.7 and 2.6 times the measured."}, "notes": ["BoltzTraP2 interpolated the bands from 1976 irreducible k-points. The sums over the Fermi surface are at 300 K, without spin–orbit coupling. The plasma frequency is Drude's, unscreened. All electrons are taken to have one mean free path λ, which isn't calculated. Correlations that make electrons heavier are left out.", "These are the figures of the magnetic order that is given, and can change much with that order."], "caution": "The crystal's structure or ground state is in some doubt; see the notes after the results.", "values": {"plasma_frequency_eV": 2.91, "rms_fermi_velocity_1e5_m_per_s": 3.47, "resistivity_times_mean_free_path_1e-16_ohm_m2": 22.6, "lowest_plasma_frequency_eV": 2.84, "highest_plasma_frequency_eV": 3.04, "resistivity_times_mean_free_path_along_best_axis_1e-16_ohm_m2": 18.0, "resistivity_times_mean_free_path_along_worst_axis_1e-16_ohm_m2": 26.0}, "structure": {"cell": {"a": 5.743, "c": 5.996}, "sites": [["Y", "2c", "1/3", "2/3", 0], ["Y", "2e", 0, 0, 0.2648], ["Al", "3g", 0.5, 0, 0.5]], "relaxed_in": "r²SCAN", "starting_structure": "a calculated one from the Alexandria database"}, "ground_state": {"method": "r²SCAN", "program": "dft", "energy_above_hull_meV_per_atom": 105, "magnetic_order": "antiferromagnetic", "kind_of_order_is_decided_in_this_method": false}, "notes_on_the_results": {"notes": ["The plasma frequency is 2.84 eV in the ab plane and 3.04 along c, with a root mean square of 2.91. On their own k-mesh, these sums have 0.66 states per eV and atom at the Fermi level.", "The resistivity times λ is 26.0 × 10⁻¹⁶ Ω m² in the ab plane and 18.0 along c, with a harmonic mean of 22.6.", "The remaining notes are on the crystal's structure and ground state.", "The magnetic order is undecided, since the lowest states are too close to rank with confidence. DFT often gives a metal weak moments that the real one lacks, so this one's may not be real."]}, "run_times": {"this_property": ["r²SCAN single point with band energies, 11 runs (14 atoms, 500 k-points, spin-polarised): from 37 s (bands at 120 k-points) to 2.3 min (bands at 658 k-points) on 16 vCPUs (Intel Xeon), summing to 14 min.", "BoltzTraP2, band interpolation and Boltzmann transport, 5 runs (14 atoms): from 5 s (22 bands, 120 irreducible k-points) to 34 s (22 bands, 1,976 irreducible k-points) on 4 vCPUs (AMD EPYC), summing to 62 s.", "Together these used 3.8 vCPU-hours."]}}